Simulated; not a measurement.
{"material": "amorphous Zr₆₄Hf₃₆ oxide", "nominal_atomic_percent": {"Hf": 12.0, "O": 66.67, "Zr": 21.33}, "how_its_cells_were_made": "The learned potential PET-MAD-S 1.6 cooled 6 melts of about 100 atoms (starting temperature 4000 to 4500 K) at 88 to 98 K/ps, with its pressure corrected to DFT's, to 45% of their starting temperature, and then to 300 K in a few ps. VASP, in r²SCAN+rVV10 without spin, then relaxed each glass's atoms and volume at 0 K. Springs kept the hot anions from pairing. So fast a quench leaves more disorder than a real glass has, and the composition may really crystallise or unmix.", "cell": "Number 4 of 6. One cell's values scatter about the glass's.", "atoms_in_the_cell": {"Hf": 12, "O": 66, "Zr": 21}, "structure": {"method": "A learned potential's quench, last relaxed in r²SCAN+rVV10 by our DFT code.", "cubic_cell_side_angstrom": 10.713, "positions_angstrom": {"Hf": [[8.04, 3.88, 7.19], [0.76, 3.96, 1.37], [7.86, 0.44, 3.78], [0.06, 6.78, 10.07], [0.31, 0.4, 6.06], [2.76, 8.11, 2.12], [10.15, 2.86, 4.29], [2.93, 3.43, 5.39], [5.83, 1.81, 5.84], [0.6, 0.52, 1.47], [2.78, 0.75, 3.81], [8.22, 4.33, 10.35]], "O": [[3.67, 5.16, 4.47], [4.06, 8.77, 0.48], [7.73, 5.89, 6.7], [5.76, 7.3, 5.68], [2.14, 10.18, 6.05], [0.9, 8.18, 8.72], [7.09, 0.28, 1.82], [8.42, 2.38, 3.21], [3.59, 7.01, 9.37], [6.88, 4.01, 8.87], [4.76, 2.79, 1.34], [8.21, 9.12, 4.06], [1.27, 1.86, 4.99], [7.33, 6.22, 10.43], [7.74, 4.51, 1.63], [9.82, 3.44, 6.38], [1.27, 1.37, 7.66], [7.12, 3.55, 5.47], [1.8, 5.17, 2.58], [4.81, 3.55, 6.09], [8.05, 8.55, 7.12], [7.35, 2.52, 0.18], [5.27, 0.63, 7.69], [9.41, 5.6, 8.7], [1.39, 7.8, 3.56], [2.67, 0.98, 1.78], [1.55, 9.51, 1.01], [10.58, 9.13, 5.61], [1.3, 5.41, 9.15], [9.51, 3.1, 9.08], [2.35, 3.96, 7.4], [9.4, 7.88, 1.71], [9.63, 0.3, 7.63], [3.32, 9.13, 7.95], [4.8, 5.12, 10.71], [3.88, 9.73, 3.01], [0.97, 2.15, 0.05], [4.67, 5.51, 7.62], [3.77, 1.34, 5.64], [9.13, 8.16, 9.8], [5.67, 4.29, 3.2], [0.33, 2.38, 2.51], [1.04, 4.28, 5.2], [7.29, 1.94, 7.52], [9.65, 6.98, 4.21], [7.21, 6.24, 3.82], [5.99, 1.47, 3.8], [10.06, 4.72, 3.22], [9.53, 0.97, 4.87], [1.03, 10.48, 3.46], [2.57, 0.25, 9.59], [6.02, 7.83, 8.83], [4.18, 6.69, 1.98], [2.6, 3.96, 0.5], [5.0, 0.7, 10.65], [2.93, 7.23, 6.13], [3.16, 2.79, 3.48], [10.06, 0.09, 10.54], [10.05, 5.19, 0.58], [1.63, 7.21, 0.49], [7.03, 0.11, 5.66], [4.19, 2.78, 9.14], [7.43, 10.7, 9.57], [6.58, 8.64, 0.94], [9.51, 10.44, 2.26], [0.41, 6.46, 6.37]], "Zr": [[6.66, 2.81, 2.17], [3.87, 4.55, 2.24], [5.32, 7.02, 0.01], [4.54, 7.42, 7.36], [3.24, 0.43, 7.6], [8.43, 9.6, 0.55], [3.44, 4.88, 9.12], [10.26, 8.94, 3.51], [8.66, 6.09, 2.46], [7.89, 7.07, 8.59], [5.65, 5.16, 5.05], [7.7, 10.5, 7.6], [0.76, 5.97, 4.24], [6.14, 1.96, 9.34], [2.46, 8.87, 9.89], [0.5, 4.71, 7.35], [7.78, 7.55, 5.31], [5.27, 10.16, 1.46], [3.26, 1.95, 0.12], [1.45, 8.27, 6.73], [10.57, 1.45, 9.14]]}}, "density": {"method": "The volume that VASP's r²SCAN+rVV10 gave after the learned potential's quench.", "known_error": "It was 4% from the measured density (root mean square) in 45 oxide glasses and dense films.", "g_per_cm3": 6.91}, "thermal_conductivity": {"method": "Calculated by the harmonic theory of Allen and Feldman, in r²SCAN+rVV10 without spin, by our plane-wave PAW DFT code. That relaxed the cell's atoms again at its volume, to 0.003 eV/Å, and found its force constants by perturbation theory, at 500 eV and Γ. They were interpolated to 4×4×4 wavevectors, with the long-ranged forces of the Born charges. A mode's diffusivity sums its couplings to the others by the heat flux, and we gave that sum's delta function a Gaussian's standard deviation of 1.2 meV, which is four spacings of the lower half of the modes. The modes have Bose–Einstein statistics, and the structure is frozen at every temperature. Anharmonicity, the long free paths of sound waves, any electrons' heat and a film's interfaces are left out.", "known_error": "It usually reads low, and it failed its check on films. For about 55 bulk oxide glasses at room temperature, it gave a median 0.8 of the measured value, and 0.65 to 1.1 for eight in ten. About a quarter of those were measured as diffusivities, which we multiplied by our own heat capacities. For 19 oxide and nitride films the median was 0.8 too, but that range was 0.5 to 1.6, and it predicted the changes between one laboratory's films no better than assuming none. In–Zn and In–Ga–Zn oxides read 0.45 to 0.75, and no oxide of Hf or Zr could be checked. Other temperatures are nearly unchecked, and the cold values can be much lower still, as Si₃N₄'s was at 100 K.", "at_300_k_w_per_m_k": 0.921, "along_x_y_and_z_at_300_k_w_per_m_k": [0.908, 0.933, 0.922], "by_temperature_w_per_m_k": {"100 K": 0.437, "150 K": 0.622, "200 K": 0.758, "250 K": 0.854, "300 K": 0.921, "400 K": 1.0, "500 K": 1.05, "600 K": 1.08}}, "dielectric_response": {"method": "Perturbation theory in r²SCAN+rVV10 by our DFT code, on a shifted 2×2×2 mesh, with the ions' part from the harmonic modes at Γ. One soft mode can dominate that part in a cell.", "known_error": "These weren't themselves checked against measurements. In 356 oxide cells both constants were a median 2% above those of a method in VASP, whose static constant erred by about 25% against measured oxides. That one was 1.6 to 1.8 times too high for five of nine films with much La or Zr, and only 0.4 to 0.6 of the four highest measured constants, those of Nb₂O₅, SrTa₂O₆, LaLuO₃ and a bismuth borate.", "electronic_dielectric_constant": 4.58, "static_dielectric_constant": 22.2, "mean_born_charges_e": {"Hf": 4.97, "O": -2.53, "Zr": 5.1}}, "run_times": ["r²SCAN+rVV10 relaxation, perturbation theory with a field and Allen–Feldman sums in our DFT code (99 atoms): 589 s on 16 vCPUs (AMD EPYC)."]}